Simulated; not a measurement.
{"material": "amorphous SiO₂/largely crystalline HfO₂ with an oxide layer of 75% Nd and 25% Sm", "family": "dipole layers between amorphous silica and largely crystalline hafnia", "design": {"dopant": "Sm", "codopant": "Nd", "share": 75}, "added_cations_1e14_per_cm2": {"Nd": 5.44, "Sm": 1.81}, "method": "Learned potentials made this structure. NEP89 quenched the two films, and PET-MAD relaxed them, and then, with every mass set to 25 u, melted the middle of the stack at 5000 K, held it at 3200 K for 4.5 ps, cooled it to 1400 K in 9 ps and then to 100 K, and relaxed it. r²SCAN in our DFT code at 500 eV (PAW, Γ point, dipole correction) then relaxed it for up to 12 steps, towards 0.12 eV/Å. Atoms tagged 0 stayed where the potentials put them, and those tagged 2 moved as one body. The undoped stacks' and crystalline oxides' values were calculated beforehand in our DFT code, with the same PAW files. A threshold shift is the vacuum step of a blank, which is the same stack with a layer of HfO₂, less this stack's. The learned potential is poor for open 4f shells, so it melted La in place of Nd, and only the DFT relaxation tells the two apart. There Nd is trivalent, with its 4f electrons held in the core, so their levels are left out of the gap. The learned potential is poor for open 4f shells, so it melted Y in place of Sm, and only the DFT relaxation tells the two apart. There Sm is trivalent, with its 4f electrons held in the core, so their levels are left out of the gap.", "check_against_measurements": "This method missed its check: for six elements, differences between mean shifts were 0.32 V off, where 0.25 was allowed and predicting no change gives 0.44. That supports a large change's direction, and not its size. The other quantities are unchecked. No measured shift was compared for Nd. No measured shift was compared for Sm.", "limits": "There is no silicon channel, gate metal or fixed charge, and the layer was put at the interface by hand. The potentials have no explicit long-range electrostatics. PET-MAD's energies favour large dipoles more than r²SCAN's do, so it probably exaggerates differences between layers. The slab's free faces can set its gap. The melt's height is fixed by an assumed volume for each oxide, which the added thickness mostly repeats.", "note": "This is one small glass. Its step scatters from glass to glass by 0.6 to 1.2 V, depending on the layer, so only the mean of many is a prediction. A state's shares are as our DFT code divides it among the atoms, and another division would give other shares.", "caution": "Some of these results are doubtful; see the notes after them.", "zero_of_the_shifts": "The blank only adds HfO₂ to HfO₂, which should shift nothing, yet its vacuum step lies 0.26 ± 0.05 V from that of the stack with no layer, for an unknown cause. So the zero of these shifts is unsure by about that much, and those from the blank were mostly more negative than the measured ones.", "threshold_shift_of_all_cells_V": {"mean": -0.48, "standard_error": 0.07, "cells": 128, "mean_from_the_stack_with_no_layer": -0.215}, "r2SCAN": {"vacuum_step_hafnia_less_silica_eV": -1.221, "slab_gap_eV": 3.994, "highest_filled_state_shares": {"O": 0.94, "Si": 0.0, "Hf": 0.02, "Nd": 0.04, "Sm": 0.0}, "lowest_empty_state_shares": {"O": 0.4, "Si": 0.0, "Hf": 0.6, "Nd": 0.0, "Sm": 0.0}, "threshold_shift_V": 0.167, "largest_force_left_eV_per_angstrom": 0.043, "dopants": {"Nd": {"effective_coordination_number": 5.16, "oxygen_bond_angstrom": 2.386, "share_of_its_oxygens_on_Si": 0.23, "share_of_its_oxygens_on_Hf": 0.68}, "Sm": {"effective_coordination_number": 4.79, "oxygen_bond_angstrom": 2.252, "share_of_its_oxygens_on_Si": 0.45, "share_of_its_oxygens_on_Hf": 0.55}}, "Si_O_Si_bridges": 44, "oxygens_on_one_Si": 8, "O_O_bonds": 0}, "structure_from_the_learned_potentials": {"cell_angstrom": [10.5, 10.5, 30.0], "elements": "O Si O O O Si Si Si Si O O Si O O Si O O Si O O O Si O O O O O Si Si Si O O O O O Si O Si O Si O O O Si Si O O O Si Si O O Si O Si O O O O O O Si O O Si O O O O O O Si Hf O O Hf O Hf O Hf O O Hf O Hf O O O O O Hf Hf Hf O O Hf O O O Hf O Hf O Hf O O O O Hf Hf Hf Hf O Hf O O O Hf O O O O O Hf O Hf O O O O Hf O O O O Hf O O O O O Hf O O O Nd O O O O O Sm O O O Sm O O Nd Nd Nd Nd Nd O", "tags": "00010110100001111010110111100011010001011100000110011110100001100101011122221121112222111111222122112222111122111222211221212211111221112122221111111111111111111111", "positions_angstrom": [[9.705, 2.914, 5.542], [5.353, 4.503, 6.953], [2.316, 9.972, 6.067], [6.173, 3.603, 10.873], [0.91, 6.389, 7.883], [9.19, 6.09, 12.091], [2.623, 4.845, 15.341], [0.956, 6.766, 6.283], [1.543, 7.131, 11.923], [6.154, 0.969, 8.148], [7.594, 1.298, 5.98], [10.492, 2.656, 8.692], [0.578, 3.699, 7.597], [7.453, 8.613, 10.358], [4.889, 2.609, 11.239], [1.523, 7.26, 10.294], [1.691, 10.165, 10.725], [9.18, 1.547, 6.319], [5.445, 10.144, 10.36], [6.654, 5.392, 6.574], [2.567, 5.889, 12.18], [1.402, 9.976, 12.34], [1.204, 1.643, 9.07], [10.228, 9.887, 12.511], [9.017, 6.49, 10.525], [2.911, 4.782, 16.946], [9.198, 4.47, 12.255], [7.882, 5.614, 7.579], [3.874, 9.891, 6.603], [2.011, 6.292, 9.068], [1.183, 3.617, 11.928], [6.403, 6.171, 10.298], [5.508, 2.968, 6.436], [3.73, 3.707, 11.642], [10.183, 0.298, 5.969], [0.75, 9.684, 6.532], [4.953, 0.424, 5.901], [7.691, 7.14, 9.858], [9.308, 1.839, 7.917], [2.393, 4.51, 11.333], [9.745, 0.207, 10.081], [1.26, 1.225, 17.384], [0.666, 5.363, 5.46], [6.073, 1.426, 6.583], [3.725, 6.947, 6.766], [9.153, 5.271, 6.734], [5.13, 4.514, 8.574], [2.197, 4.83, 9.756], [10.113, 3.325, 11.594], [10.303, 4.247, 6.276], [4.221, 5.457, 6.308], [9.931, 3.394, 9.995], [0.77, 0.121, 9.488], [7.723, 0.166, 11.842], [6.319, 4.664, 9.664], [3.804, 10.355, 8.168], [9.663, 1.898, 12.146], [2.442, 7.147, 5.83], [4.506, 8.368, 6.528], [0.769, 9.697, 8.166], [0.193, 8.203, 6.066], [6.573, 9.545, 11.386], [9.723, 9.302, 15.848], [7.91, 7.113, 8.23], [4.909, 0.551, 9.117], [6.165, 8.809, 12.727], [7.689, 4.542, 8.8], [4.374, 1.882, 9.886], [3.37, 6.848, 8.362], [2.042, 0.599, 13.223], [0.108, 6.712, 12.55], [9.294, 0.406, 11.626], [0.867, 6.479, 24.101], [0.859, 2.477, 22.533], [0.867, 5.002, 22.717], [4.365, 1.225, 24.114], [9.504, 1.273, 19.971], [2.399, 10.332, 18.181], [2.617, 5.328, 24.533], [0.733, 2.205, 20.45], [7.138, 4.24, 15.127], [1.539, 3.618, 15.077], [6.115, 3.888, 23.007], [6.117, 0.077, 24.54], [0.864, 1.222, 24.113], [7.863, 10.256, 22.719], [4.217, 1.671, 15.694], [9.003, 6.841, 15.56], [0.953, 6.283, 18.962], [4.954, 8.504, 18.566], [6.095, 4.958, 19.324], [4.225, 2.028, 20.314], [7.866, 6.478, 24.104], [4.362, 7.726, 22.526], [0.865, 10.257, 22.712], [9.607, 5.004, 19.191], [2.614, 2.519, 24.488], [7.86, 2.478, 22.528], [5.904, 5.169, 17.329], [7.799, 5.585, 16.451], [6.118, 7.768, 24.481], [7.865, 1.227, 24.112], [4.366, 10.253, 22.725], [2.615, 3.886, 23.012], [9.733, 4.791, 17.104], [2.591, 3.486, 20.871], [7.947, 6.188, 18.627], [0.664, 3.463, 18.819], [6.115, 9.14, 23.009], [9.614, 9.143, 22.998], [6.124, 10.13, 18.943], [0.39, 3.043, 16.715], [2.715, 8.835, 16.905], [4.366, 6.473, 24.108], [2.609, 7.771, 24.479], [9.608, 2.522, 24.49], [7.861, 7.728, 22.519], [0.695, 7.887, 20.305], [2.288, 1.006, 20.14], [9.616, 5.333, 24.531], [4.365, 5.002, 22.718], [9.604, 3.712, 20.895], [9.616, 7.773, 24.469], [4.554, 7.706, 20.4], [4.362, 2.474, 22.528], [2.614, 9.139, 23.004], [2.23, 6.404, 15.172], [4.262, 0.606, 18.731], [9.588, 8.958, 20.928], [6.111, 9.016, 20.872], [7.941, 7.702, 20.325], [9.617, 0.078, 24.529], [6.116, 5.327, 24.532], [2.656, 8.494, 20.732], [4.559, 3.377, 18.915], [7.845, 2.371, 20.458], [2.611, 0.076, 24.532], [3.979, 4.448, 14.522], [7.865, 5.005, 22.716], [0.868, 7.727, 22.515], [6.112, 2.519, 24.483], [9.614, 3.89, 23.012], [6.144, 3.665, 20.944], [6.948, 0.711, 17.512], [6.204, 1.171, 20.329], [5.81, 2.624, 16.66], [9.341, 2.087, 16.358], [9.582, 6.493, 20.566], [6.267, 6.487, 20.625], [7.837, 9.013, 18.817], [1.974, 8.481, 12.661], [2.591, 4.703, 19.025], [4.182, 6.1, 19.262], [6.317, 6.925, 15.336], [5.087, 1.864, 12.61], [3.302, 2.17, 13.919], [7.798, 3.66, 18.931], [0.75, 9.166, 18.715], [0.577, 7.573, 16.458], [4.358, 7.074, 16.758], [6.013, 5.333, 13.549], [9.325, 0.13, 17.623], [7.958, 8.512, 14.393], [7.962, 6.619, 12.95]]}, "structure_after_r2SCAN": {"cell_angstrom": [10.5, 10.5, 30.0], "elements": "O Si O O O Si Si Si Si O O Si O O Si O O Si O O O Si O O O O O Si Si Si O O O O O Si O Si O Si O O O Si Si O O O Si Si O O Si O Si O O O O O O Si O O Si O O O O O O Si Hf O O Hf O Hf O Hf O O Hf O Hf O O O O O Hf Hf Hf O O Hf O O O Hf O Hf O Hf O O O O Hf Hf Hf Hf O Hf O O O Hf O O O O O Hf O Hf O O O O Hf O O O O Hf O O O O O Hf O O O Nd O O O O O Sm O O O Sm O O Nd Nd Nd Nd Nd O", "tags": "00010110100001111010110111100011010001011100000110011110100001100101011122221121112222111111222122112222111122111222211221212211111221112122221111111111111111111111", "positions_angstrom": [[9.705, 2.914, 5.542], [5.353, 4.503, 6.953], [2.316, 9.972, 6.067], [6.174, 3.634, 10.884], [0.91, 6.389, 7.883], [9.189, 6.071, 12.063], [2.621, 4.955, 15.206], [0.956, 6.766, 6.283], [1.539, 7.111, 11.91], [6.154, 0.969, 8.148], [7.594, 1.298, 5.98], [10.492, 2.656, 8.692], [0.578, 3.699, 7.597], [7.467, 8.624, 10.356], [4.906, 2.613, 11.218], [1.522, 7.264, 10.284], [1.669, 10.173, 10.74], [9.18, 1.547, 6.319], [5.422, 10.119, 10.341], [6.654, 5.392, 6.574], [2.563, 5.871, 12.152], [1.348, 9.941, 12.344], [1.204, 1.643, 9.07], [10.167, 9.832, 12.465], [9.02, 6.473, 10.499], [3.081, 4.927, 16.77], [9.198, 4.455, 12.244], [7.882, 5.614, 7.579], [3.874, 9.891, 6.603], [2.011, 6.292, 9.068], [1.187, 3.59, 11.906], [6.4, 6.186, 10.29], [5.508, 2.968, 6.436], [3.733, 3.691, 11.608], [10.183, 0.298, 5.969], [0.75, 9.684, 6.532], [4.953, 0.424, 5.901], [7.697, 7.15, 9.854], [9.308, 1.839, 7.917], [2.393, 4.491, 11.314], [9.734, 0.22, 10.055], [1.196, 1.259, 17.224], [0.666, 5.363, 5.46], [6.073, 1.426, 6.583], [3.725, 6.947, 6.766], [9.153, 5.271, 6.734], [5.13, 4.514, 8.574], [2.188, 4.823, 9.74], [10.113, 3.306, 11.59], [10.303, 4.247, 6.276], [4.221, 5.457, 6.308], [9.921, 3.387, 9.992], [0.764, 0.122, 9.487], [7.695, 0.218, 11.772], [6.32, 4.679, 9.661], [3.804, 10.355, 8.168], [9.676, 1.876, 12.147], [2.442, 7.147, 5.83], [4.506, 8.368, 6.528], [0.769, 9.697, 8.166], [0.193, 8.203, 6.066], [6.571, 9.564, 11.364], [9.64, 9.345, 15.754], [7.91, 7.113, 8.23], [4.909, 0.551, 9.117], [6.184, 8.842, 12.713], [7.689, 4.542, 8.8], [4.392, 1.896, 9.86], [3.37, 6.848, 8.362], [1.936, 0.542, 13.285], [0.104, 6.685, 12.525], [9.272, 0.402, 11.596], [0.838, 6.491, 23.938], [0.83, 2.489, 22.37], [0.838, 5.014, 22.554], [4.336, 1.237, 23.95], [9.455, 1.3, 19.794], [2.355, 10.375, 18.023], [2.588, 5.341, 24.37], [0.677, 2.218, 20.291], [7.12, 4.258, 15.046], [1.546, 3.71, 15.018], [6.085, 3.9, 22.844], [6.088, 0.089, 24.376], [0.834, 1.234, 23.95], [7.834, 10.268, 22.556], [4.27, 1.712, 15.722], [9.03, 6.84, 15.451], [0.869, 6.378, 18.711], [5.001, 8.513, 18.378], [6.065, 5.012, 19.201], [4.182, 2.027, 20.171], [7.836, 6.49, 23.941], [4.333, 7.738, 22.362], [0.836, 10.269, 22.548], [9.554, 5.026, 19.045], [2.585, 2.531, 24.324], [7.831, 2.491, 22.364], [5.885, 5.19, 17.21], [7.788, 5.639, 16.342], [6.088, 7.78, 24.318], [7.835, 1.239, 23.948], [4.337, 10.265, 22.561], [2.586, 3.899, 22.848], [9.658, 4.781, 16.972], [2.56, 3.461, 20.721], [7.917, 6.243, 18.494], [0.586, 3.476, 18.649], [6.086, 9.152, 22.846], [9.585, 9.155, 22.834], [6.116, 10.181, 18.822], [0.288, 3.051, 16.55], [2.685, 8.844, 16.808], [4.337, 6.485, 23.945], [2.58, 7.783, 24.315], [9.578, 2.535, 24.326], [7.832, 7.74, 22.355], [0.656, 7.94, 20.119], [2.209, 1.016, 19.962], [9.587, 5.346, 24.368], [4.335, 5.014, 22.555], [9.562, 3.732, 20.736], [9.586, 7.786, 24.305], [4.54, 7.768, 20.221], [4.333, 2.487, 22.365], [2.585, 9.151, 22.84], [2.156, 6.496, 15.085], [4.224, 0.567, 18.657], [9.561, 8.99, 20.762], [6.096, 9.061, 20.708], [7.922, 7.74, 20.16], [9.587, 0.091, 24.366], [6.086, 5.339, 24.369], [2.62, 8.52, 20.544], [4.57, 3.364, 18.768], [7.794, 2.388, 20.288], [2.581, 0.089, 24.369], [3.961, 4.592, 14.342], [7.836, 5.018, 22.553], [0.838, 7.74, 22.352], [6.083, 2.532, 24.319], [9.584, 3.902, 22.849], [6.132, 3.708, 20.791], [6.994, 0.902, 17.543], [6.155, 1.194, 20.244], [5.902, 2.744, 16.618], [9.264, 2.084, 16.182], [9.568, 6.52, 20.414], [6.243, 6.543, 20.487], [7.837, 9.071, 18.658], [1.96, 8.462, 12.651], [2.55, 4.738, 18.853], [4.178, 6.157, 19.119], [6.304, 6.979, 15.256], [5.116, 1.82, 12.555], [3.296, 2.144, 13.911], [7.756, 3.709, 18.776], [0.667, 9.224, 18.524], [0.565, 7.666, 16.386], [4.334, 7.086, 16.644], [6.012, 5.395, 13.505], [9.298, 0.173, 17.505], [7.973, 8.492, 14.313], [7.948, 6.624, 12.888]]}, "notes_on_the_results": {"known_limit": "Where our DFT code holds a lanthanide's 4f shell in the core, it uses pslibrary's PAW files with an added f projector. That projector was set by agreement with VASP, so a repeat in VASP isn't wholly independent. "}, "run_times": ["melt and quench of 2 cells with the learned potential PET-MAD, 64 runs (164 atoms): 2,916 to 4,838 s each on 4 vCPUs (AMD EPYC, Intel Xeon).", "r²SCAN relaxation in our DFT code, 128 runs (164 atoms): 154 to 1,115 s each on 16 vCPUs (AMD EPYC, Intel Xeon).", "HSE06 single point in our DFT code, 4 runs (164 atoms): 474 to 1,267 s each on 16 vCPUs (AMD EPYC, Intel Xeon)."]}